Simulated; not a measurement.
{"formula": "Ba2Au3In4Sb", "space_group": "P-4m2", "property": "Bader charges", "method": {"name": "r²SCAN, with Bader's analysis of the density", "program": "our DFT code", "known_error": "In our tests on over 100 crystals, our DFT code's and VASP's mean charges of an element differed by 0.01 e in the median, and by about 0.3 e at most, in perchlorates, where our DFT code's match a calculation with all the electrons."}, "notes": ["Sites are numbered by element in the order of the structure's list, and are given only where an element's atoms differ by 0.05 e or more.", "A Bader charge is not an oxidation state: in a salt it's usually smaller, and in an alloy it also counts how the atoms share the space.", "Our own script averages the atoms' charges, and gives any maximum of the density on a bond between two like atoms of a non-metal or metalloid to those atoms.", "Electrons between the atoms, as in an electride, count as an atom's unless the density has a maximum there.", "The values leave out spin–orbit coupling."], "values": {"mean_charges_e": {"Ba": 1.31, "Au": -1.1, "In": 0.31, "Sb": -0.58}, "charges_of_unlike_sites_e": {"Au1": -0.95, "Au2": -1.17, "In1": 0.33, "In2": 0.35, "In3": 0.28}, "mean_basin_volumes_Å3": {"Ba": 28.2, "Au": 30.4, "In": 23.8, "Sb": 31.8}}, "structure": {"cell": {"a": 4.894, "c": 11.461}, "sites": [["Ba", "2g", 0, 0.5, 0.2491], ["Au", "1a", 0, 0, 0], ["Au", "2g", 0, 0.5, 0.6227], ["In", "1c", 0.5, 0.5, 0.5], ["In", "1d", 0, 0, 0.5], ["In", "2g", 0, 0.5, 0.8611], ["Sb", "1b", 0.5, 0.5, 0]], "relaxed_in": "r²SCAN", "starting_structure": "a calculated one from the Alexandria database"}, "ground_state": {"method": "r²SCAN", "program": "our DFT code", "energy_above_hull_meV_per_atom": 77, "magnetic_order": "none"}, "run_times": {"this_property": ["Our DFT code, r²SCAN single point with Bader charges (10 atoms, 294 k-points): 34 s on 4 vCPUs (AMD EPYC)."]}}